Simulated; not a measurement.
{"formula": "Cr2O3", "space_group": "R-3c", "property": "the elastic constants, and the bulk, shear and Young's moduli", "method": {"name": "small strains, starting from the crystal as relaxed in MS2", "program": "VASP 6.6.1", "run_in": "MS2", "as_run": ["VASP strained the relaxed crystal, in MS2."], "in_general": "The cell is strained slightly along each independent direction, its atoms are relaxed, and the elastic constants are read from the stresses, in the ground state's own method and magnetic order. The moduli are Hill's means for a dense polycrystal at 0 K. They say how a perfect crystal gives at first, and nothing of when it yields or breaks. Our DFT code, VASP or ABINIT gives the forces and stresses, and our own scripts fit the constants to them. Outside our DFT code they also relax the atoms, and they correct VASP's stress for its cutoff."}, "notes": ["VASP strained the relaxed crystal, in MS2."], "values": {"bulk_modulus_in_GPa": 232, "shear_modulus_in_GPa": 117, "Young's_modulus_in_GPa": 301}, "structure": {"cell": {"a": 4.943, "c": 13.656}, "sites": [["Cr", "12c", 0, 0, 0.1534], ["O", "18e", 0.3075, 0, 0.25]], "relaxed_in": "MS2", "starting_structure": "a measured one from the Crystallography Open Database"}, "notes_on_the_results": {"notes": ["Elastic constants in GPa (atoms relaxed under strains of about 1%, x along a and y in the plane of a and b): C₁₁ = 362, C₁₂ = 149, C₁₃ = 178, C₃₃ = 353, C₄₄ = 157, C₁₄ = −23.5.", "A polycrystal, by Hill's mean: bulk modulus 232 GPa, shear modulus 117 GPa, Young's modulus 301 GPa, Poisson's ratio 0.28."]}, "run_times": {"this_calculation": ["The learned potential PET-OMat, finite-difference Hessian to precondition DFT's relaxation, 5 runs (10 atoms): 9 to 11 s each on 4 vCPUs (AMD EPYC), summing to 47 s.", "VASP, MS2 relaxation in a fixed cell for the elastic constants, 5 runs (10 atoms, 6×6×6 k-mesh, spin-polarised): from 5.1 min (2 steps) to 19 min (4 steps) on 16 vCPUs, summing to 68 min.", "Together these used 18 vCPU-hours."]}}